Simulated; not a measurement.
{"formula": "K(IF5)2(HF2)", "space_group": "I4/mcm", "property": "large polarons", "method": {"name": "r²SCAN, by Fröhlich's model and Feynman's solution of it, from the band masses, the Born charges and the vibrations at Γ", "program": "dft", "known_error": "In our tests on six simple semiconductors and halides, the electrons' coupling lay within 20% of the value that follows from measurements in five (listed by Devreese, arXiv:cond-mat/0004497) and was half of it in CuCl (whose measured phonon we took from memory), and holes, edges of d or f bands and compounds of Pb, Bi or Po weren't tested."}, "notes": ["The values leave out spin–orbit coupling.", "The remaining notes are on the crystal's structure and ground state.", "The gap of a halide in r²SCAN is typically 25 to 35% too narrow, by our tests.", "With spin–orbit coupling a gap in r²SCAN is usually too narrow, so it needn't be nearer the real one than the gap without."], "values": {"electron_frohlich_coupling": null, "electron_polaron_binding_meV": null, "electron_polaron_mass_m_e": null, "hole_frohlich_coupling": null, "hole_polaron_binding_meV": null, "hole_polaron_mass_m_e": null, "mean_longitudinal_polar_phonon_meV": null}, "structure": {"cell": {"a": 9.812, "c": 10.586}, "sites": [["K", "4a", 0, 0, 0.25], ["H", "4b", 0, 0.5, 0.25], ["I", "8h", 0.157, 0.657, 0], ["F", "8g", 0, 0.5, 0.1422], ["F", "8h", 0.2907, 0.7907, 0], ["F", "32m", 0.0834, 0.2215, 0.3749]], "relaxed_in": "r²SCAN", "starting_structure": "a measured one from the Crystallography Open Database"}, "ground_state": {"method": "r²SCAN", "program": "dft", "energy_above_hull_meV_per_atom": 0, "magnetic_order": "none"}, "notes_on_the_results": {"notes": ["A vibration at Γ is imaginary, at 61i cm⁻¹, so the crystal would distort. That vibration's kinetic energy is 99% F. The model can't be solved with that vibration. ε∞, which doesn't depend on the vibrations, is 2.12."]}, "run_times": {"this_property": ["r²SCAN DFPT Γ-point phonons, permittivity and Born charges with their ground state (32 atoms, 3×3×3 k-mesh, further k-points of its own for the field's response): 64 s on 16 vCPUs (Intel Xeon).", "r²SCAN single point with band energies (32 atoms, 3×3×3 k-mesh, bands at 49 k-points): 19 s on 16 vCPUs (Intel Xeon).", "Together these used 22 vCPU-minutes."]}}